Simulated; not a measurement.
{"formula": "Sr8PtSi2O14", "space_group": "C2", "property": "doping limits", "method": {"name": "r²SCAN supercells of the charged native defects, at one k-point, corrected for their size, and set against HSE06's band edges", "program": "VASP 6.6.1, with our DFT code for the band edges and the permittivity, and pydefect 0.10.1 for the correction", "known_error": "Where two crystals' limits differed by 0.75 eV or more, the one with the lower value had reached the higher measured carrier density in 26 of 26 p-type pairs, mostly against three oxides, and 36 of 47 n-type ones, and in wide gaps the limits can be too hopeful by 0.7 eV or more."}, "notes": ["A limit is the Fermi level at which the first of these native defects costs nothing, and says nothing of whether a dopant dissolves or is shallow.", "The remaining notes are on the crystal's structure and ground state.", "In our tests on compounds of Rh, Ir, Pd, Pt or Au with oxygen or a halogen, the gap in r²SCAN was typically 30 to 50% narrower than HSE06's, which may itself be too wide."], "structure": {"cell": {"a": 18.93, "b": 5.729, "c": 7.183, "beta": 110.54}, "sites": [["Sr", "4c", 0.0225, 0, 0.8007], ["Sr", "4c", 0.0924, 0.4808, 0.4596], ["Sr", "4c", 0.167, 0.5014, 0.9956], ["Sr", "4c", 0.1852, 0.9958, 0.292], ["Pt", "2a", 0, 0.5003, 0], ["Si", "4c", 0.1712, 0.9787, 0.7063], ["O", "4c", 0.0383, 0.5033, 0.7598], ["O", "4c", 0.0802, 0.261, 0.1414], ["O", "4c", 0.0799, 0.7381, 0.1406], ["O", "4c", 0.0874, 0.0205, 0.541], ["O", "4c", 0.1737, 0.0283, 0.9315], ["O", "4c", 0.1974, 0.7086, 0.6965], ["O", "4c", 0.2302, 0.1551, 0.6565]], "relaxed_in": "r²SCAN", "starting_structure": "a calculated one from the Materials Project"}, "values": {"host_band_gap_eV": 4.03, "p_type_limit_above_valence_band_eV": null, "n_type_limit_below_conduction_band_eV": null, "growth_for_these_limits": "the best for each doping", "are_only_lower_bounds": true}, "ground_state": {"method": "r²SCAN", "program": "our DFT code", "energy_above_hull_meV_per_atom": 3, "magnetic_order": "none"}, "notes_on_the_results": {"notes": ["The limits are from vacancies of Sr, Pt, Si and O; the vacancy of a whole SiO₄ ion; interstitial Sr, Pt, Si and O; the antisites O on Sr, O on Si, O on Pt, Sr on O, Si on O, Si on Sr, Pt on O, Pt on Sr, Sr on Pt and Pt on Si. Of the sites of Sr and O, only three each were calculated. Net charges are in brackets, with any spin. With its electrons paired, each is taken at its usual charges, or, if it has none, at growing charges of both signs, up to one that is too great for it, and beyond 4 only as far as its ions' full charges lead. Unpaired electrons are tried where one of those states has a level for them. A listed state needn't be the defect's stable one anywhere in the gap, and at a high charge may include carriers that the host traps beside it. No molecular ion was calculated as an interstitial. The supercell has 100 atoms, and its images lie 10.1 Å apart. There, at one mean-value k-point, away from Γ, VASP relaxed 168 defect structures with PBEsol, and then, with r²SCAN, each defect's best at each charge that it held. A relaxation stops, often at its first step in the second functional, once it is predicted to gain under 4 meV more in the first or 8 meV in the second, and that gain is counted. One that runs out of steps may have up to 50 meV left. The size correction (after Kumagai and Oba) uses a static permittivity of 12.1 to 19.3 by axis.", "Aligned by the mean electrostatic potential, HSE06's valence-band top lies 0.89 eV below r²SCAN's, and its conduction-band bottom 0.47 eV above r²SCAN's, whose gap is 2.67 eV with the supercell's settings. These values leave out spin–orbit coupling, which narrows the ground state's gap by 0.10 eV. In compounds of Pt, HSE06's gap may err either way, and the limits with it, which we haven't checked. The chemical potentials are bounded by the crystal's competing phases, calculated in our DFT code with r²SCAN at 0 K, and by O₂ at 1000 K and 1 bar, with free energies from CODATA and the NIST-JANAF tables. Any lower form of its own formula is ignored. These energies put the crystal 3 meV per atom above its competing phases of other formulas, which is within the functional's error, so it is taken as level with them, which narrows the chemical potentials' range or fixes them.", "p-type limit: not settled, since a calculation gave no energy for Pt on Sr (2+), which might pin first. The structures that did settle put it at −0.40 eV or more, counted from the valence-band top into the gap. Only with the Fermi level at that value would the SiO₄ vacancy (4+) cost nothing. This is with chemical potentials, counted from the elements at 0 K, of −5.12 eV for Sr, −0.30 eV for Pt, −8.44 eV for Si and −1.10 eV for O, in equilibrium with O₂ gas at 1000 K and 1 bar, solid Sr₄PtO₆ from the Materials Project, solid Sr₂SiO₄ from the Materials Project and solid SrPt₂O₄ (structure by analogy). The limit depends on how stable solid SrPt₂O₄ really is, for which only a predicted structure was used.", "In that growth, with the Fermi level at the valence-band top, the formation energies, in the order in which the donors would pin it, are 1.58 eV for the SiO₄ vacancy (4+), 1.16 eV for interstitial Pt (2+), 2.42 eV for the SiO₄ vacancy (3+, spin 1/2), 1.86 eV for interstitial Sr (2+), 2.93 eV for Sr on O (3+, spin 1/2), 2.02 eV for the O vacancy (2+), 2.05 eV for Si on Sr (2+), 4.12 eV for interstitial Si (4+), 6.49 eV for Sr on O (4+), 3.58 eV for Sr on O (2+), 7.53 eV for Si on O (4+), 5.68 eV for interstitial Si (3+, spin 1/2), 4.58 eV for Pt on O (2+), 2.69 eV for interstitial Pt (+, spin 1/2), 8.14 eV for Si on O (3+, spin 1/2), 3.08 eV for the O vacancy (+, spin 1/2), 4.42 eV for Si on Sr (+, spin 1/2), 9.89 eV for Si on O (2+) and 5.24 eV for Pt on O (+, spin 1/2). Where a defect costs more at a greater charge, by these energies it never takes that charge with the Fermi level in the gap. For a lower form of Sr on O (4+) and a lower form of Si on O (4+) there is only a rough estimate from PBEsol, by which each would pin the Fermi level later. Around the SiO₄ vacancy (4+), its 7 nearest Sr (at first 3.05 to 3.67 Å away) move by 0.1 to 0.4 Å outwards, counted from where the ion's middle was.", "n-type limit: not settled, since a calculation gave no energy for the Si vacancy (4−) and Pt on Si (2−) and the whole cell rearranged around one form of interstitial O (2−), which might pin first. The structures that did settle put it at 1.55 eV or more, counted from the conduction-band bottom into the gap. With the Fermi level at that value, the Sr vacancy (2−) costs nothing. This is with chemical potentials, counted from the elements at 0 K, of −4.17 eV for Sr, 0.00 eV for Pt, −7.60 eV for Si and −1.78 eV for O, in equilibrium with elemental Pt, solid Sr₄PtO₆ from the Materials Project, solid Sr₂SiO₄ from the Materials Project and solid SrO from the Materials Project.", "In that growth, with the Fermi level at the conduction-band bottom, the formation energies, in the order in which the acceptors would pin it, are −3.10 eV for the Sr vacancy (2−), −2.84 eV for interstitial O (2−), −5.08 eV for O on Sr (4−), −4.29 eV for the Pt vacancy (4−), −5.16 eV for O on Pt (6−), −3.87 eV for O on Pt (5−, spin 1/2), −3.01 eV for O on Si (4−), −2.93 eV for O on Pt (4−), −2.13 eV for the Pt vacancy (3−, spin 1/2), −0.47 eV for interstitial O (−, spin 1/2), −1.25 eV for O on Si (3−, spin 1/2), −0.82 eV for Sr on Pt (2−), −1.17 eV for O on Sr (3−, spin 1/2), −0.77 eV for O on Pt (3−, spin 1/2), −0.31 eV for O on Sr (2−), −0.18 eV for Pt on O (4−), 1.20 eV for Pt on O (3−, spin 1/2), 1.20 eV for O on Si (2−), 1.82 eV for Pt on O (2−), 1.91 eV for O on Pt (2−), 1.92 eV for Sr on Pt (−, spin 1/2), 2.56 eV for Pt on O (−, spin 1/2), 10.48 eV for Si on O (4−), 11.07 eV for Si on O (3−, spin 1/2), 11.08 eV for Si on O (2−) and 11.57 eV for Si on O (−, spin 1/2). For a lower form of O on Sr (2−), a lower form of O on Si (2−), Sr on O (2−), Sr on O (4−), a lower form of Si on O (4−) and a lower form of Pt on O (4−) there is only a rough estimate from PBEsol, by which each would pin the Fermi level later. Around the Sr vacancy (2−), its 6 nearest O (at first 2.43 to 2.71 Å away) move about 0.2 Å outwards.", "Interstitial Pt (4+), interstitial Pt (3+), O on Sr (2+), O on Sr (+), O on Si (2+), O on Si (+), O on Pt (2+), O on Pt (+), Si on O (6+), Si on O (5+), Pt on O (4+), Pt on O (3+), the Sr vacancy (−) and O on Pt (−) are left out, since each doesn't hold that charge here, and takes electrons from the valence band or from distant atoms. O on Si (6−) is left out, since it gave no energy, so a limit may in truth lie deeper in the gap. Whether a defect holds a charge was tested only in PBEsol or r²SCAN, so a state that is left out might be held with the Fermi level between r²SCAN's band edge and HSE06's. One of the runs for each of O on Sr (2+), Si on O (6+), O on Sr (4−), O on Si (4−), Sr on O (2−), Sr on O (4−), Si on O (4−), Pt on O (2−) and Pt on O (4−) gave no usable energy, so a cheaper form may have been missed."]}, "run_times": {"this_property": ["Our DFT code, r²SCAN single point (25 atoms, 24 k-points): 17 s on 4 vCPUs (AMD EPYC).", "Our DFT code, HSE06 single point with band energies (25 atoms, 36 k-points, bands at 3 k-points): 3.5 min on 16 vCPUs (AMD EPYC).", "Our DFT code, r²SCAN single point with band energies (25 atoms, 48 k-points, bands at 4 k-points): 38 s on 4 vCPUs (AMD EPYC).", "Our DFT code, r²SCAN DFPT Γ-point phonons, permittivity and Born charges with their ground state (25 atoms, 48 k-points, further k-points of its own for the field's response): 2.1 min on 16 vCPUs (AMD EPYC).", "pydefect, finite-size charge corrections, 195 runs: 2 to 3 s each on 4 vCPUs, summing to 7.8 min.", "Its runs, timed or not, include those on the perfect crystal, and any on an element, but not those behind its hull of competing phases."]}}